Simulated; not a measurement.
{"formula": "NaBr", "space_group": "Fm-3m", "property": "sound speeds, the Debye temperature, and rough estimates of the thermal conductivity", "method": {"name": "Christoffel's equation for sound, starting from the crystal as relaxed in r²SCAN", "program": "dft", "run_in": "r²SCAN", "by_quantity": ["Debye temperature, longitudinal speed of sound, transverse speed of sound: r²SCAN, from the elastic constants"], "in_general": "The elastic constants, from strained cells in the ground state's own method, give the speeds and the Debye temperature. Cahill's model gives the conductivity of a glass, and Slack's formula a rough one for the crystal, with no scattering calculated and the anharmonicity guessed from Poisson's ratio. In our test on 51 measured crystals, with r²SCAN's elastic constants, Slack's was typically off by a factor of 2.6, either way. The ground state's own program gives the stresses. Our own scripts fit the elastic constants to them, and apply the published formulas."}, "values": {"longitudinal_sound_speed_of_a_polycrystal_in_km/s": 3.53, "shear_sound_speed_of_a_polycrystal_in_km/s": 2.04, "Debye_mean_of_the_sound_speeds_in_km/s": 2.25, "highest_sound_speed_in_any_direction_in_km/s": 3.82, "lowest_sound_speed_in_any_direction_in_km/s": 1.83, "acoustic_impedance_of_a_polycrystal_in_MRayl": 11.4, "Debye_temperature_from_the_elastic_constants_in_K": 225, "least_lattice_thermal_conductivity_at_300_K_by_Cahill's_model_in_W/(m_K)": 0.46, "lattice_thermal_conductivity_at_300_K_by_Slack's_formula_in_W/(m_K)": 5.3}, "structure": {"cell": {"a": 5.95}, "sites": [["Na", "4a", 0, 0, 0], ["Br", "4b", 0.5, 0.5, 0.5]], "relaxed_in": "r²SCAN", "starting_structure": "a measured one from the Crystallography Open Database"}, "notes_on_the_results": {"notes": ["Sound, from the elastic constants by the DFT code's r²SCAN: in a polycrystal 3.53 km/s lengthwise and 2.04 in shear, from a bulk modulus of 22.3 GPa, a shear modulus of 13.5 GPa and a density of 3.24 g/cm³. Its acoustic impedance is 11.4 MRayl.", "The three waves' speeds in km/s are 3.82, 1.83 and 1.83 along a. Over all directions they range from 1.83 to 3.82.", "Debye temperature: 225 K, from a mean speed of 2.25 km/s, which is over the single crystal's directions and weights the slowest waves most.", "Cahill's model gives 0.46 W/(m K) at 300 K for the conductivity that its lattice would have as a glass, which is roughly the least that it could have.", "Slack's formula gives 5.3 W/(m K) at 300 K, for 2 atoms in the primitive cell and a Grüneisen parameter of 1.49, which is only guessed from Poisson's ratio, 0.25. No scattering of phonons was calculated."]}, "run_times": {"this_calculation": ["r²SCAN relaxation in a fixed cell for the elastic constants, 2 runs (2 atoms, 7×7×7 k-mesh, 1 step): 2 s each on 4 vCPUs (Intel Xeon)."]}}